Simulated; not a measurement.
{"formula": "AlVO4", "space_group": "C222_1", "property": "refractive index and optical absorption", "method": {"name": "r²SCAN by independent particles, moved to HSE06's gap, without excitons, local fields, phonons or spin–orbit coupling", "program": "dft", "known_error": "In our tests on 54 crystals with direct gaps over 1.2 eV, it missed the refractive index measured below the gap by 3% on average, while Abbe numbers were about a quarter too high, and absorption near the edge was often only half the measured."}, "notes": ["The onsets share the error of HSE06's gap. In our tests on 35 oxides of early transition metals to which it gave over 4 eV, HSE06's gap was always wider than the measured one, mostly an edge of absorption, by 1.0 eV on average.", "The remaining notes are on the crystal's structure and ground state.", "In our tests on thirteen oxides of pentavalent V, the gap in r²SCAN was from 13% narrower than the measured one to 30% wider, and more often wider."], "caution": "The crystal's structure or ground state is in some doubt; see the notes after the results.", "structure": {"cell": {"a": 7.933, "b": 7.932, "c": 7.922}, "sites": [["Al", "4a", 0.2389, 0, 0], ["V", "4b", 0, 0.2611, 0.25], ["O", "8c", 0.1115, 0.1377, 0.1153], ["O", "8c", 0.1344, 0.3848, 0.3618]], "relaxed_in": "r²SCAN", "starting_structure": "a calculated one from the Alexandria database"}, "values": {"refractive_index_at_long_wavelengths": 1.62, "electronic_permittivity": 2.64, "refractive_index_at_589_nm": 1.66, "birefringence_at_long_wavelengths": 0.0, "birefringence_at_589_nm": 0.001, "abbe_number": 23, "onset_of_direct_absorption_at_1_per_μm_eV": 5.11, "onset_above_band_gap_eV": 0.16, "onset_of_direct_absorption_at_10_per_μm_eV": 5.16, "direct_absorption_at_589_nm_per_μm": 0, "efficiency_of_an_ideal_solar_cell_0.5_μm_thick_by_direct_absorption_percent": 0.0}, "ground_state": {"method": "r²SCAN", "program": "dft", "energy_above_hull_meV_per_atom": 40, "magnetic_order": "none"}, "notes_on_the_results": {"notes": ["Every transition is moved up by 1.19 eV, which makes the least direct gap 4.96 eV, as in HSE06. That is also its band gap, to within 0.02 eV.", "The transition across r²SCAN's least direct gap, at Γ, is forbidden or nearly so: its Kane energy 2|p|²/m is under 0.01 eV. The first transition at that point whose mean Kane energy is 1 eV or more lies 0.19 eV higher.", "The polarisations' onsets lie close together: their spread, from where one reaches 1 per μm to where all do, is 0.01 eV.", "Up to 12 eV, the mean ε₂, smoothed, has 5 peaks, of which the lowest in energy and the most prominent are 5.0 at 5.4 eV, 5.6 at 7.0 eV, 2.1 at 9.0 eV and 4.3 at 10.3 eV.", "The remaining notes are on the crystal's structure and ground state.", "The crystal lies 40 meV per atom above another structure of this formula, one from the Materials Project in space group P-1."]}, "run_times": {"this_property": ["HSE06 single point with band energies (12 atoms, 32 k-points, bands at 1 k-point): 13 s on 16 vCPUs (AMD EPYC).", "r²SCAN single point with independent-particle optics, 2 runs (12 atoms, 72 k-points): 17 s (1 k-point for the optics, 36 empty bands) and 3.2 min (58 empty bands) on 4 vCPUs (AMD EPYC).", "Together these used 17 vCPU-minutes."]}}